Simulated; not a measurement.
{"material": "amorphous SiO₂/largely crystalline HfO₂ with an oxide layer of Ti", "family": "dipole layers between amorphous silica and largely crystalline hafnia", "design": {"dopant": "Ti", "codopant": null, "share": 50}, "added_cations_1e14_per_cm2": {"Ti": 7.26}, "method": "Learned potentials made this structure. NEP89 quenched the two films, and PET-MAD relaxed them, and then, with every mass set to 25 u, melted the middle of the stack at 5000 K, held it at 3200 K for 4.5 ps, cooled it to 1400 K in 9 ps and then to 100 K, and relaxed it. r²SCAN at 500 eV (PAW, Γ point, dipole correction) then relaxed it for up to 12 steps, towards 0.12 eV/Å. Atoms tagged 0 stayed where the potentials put them, and those tagged 2 moved as one body. The undoped stacks' and crystalline oxides' values were calculated beforehand in the DFT code, with the same PAW files. A threshold shift is the vacuum step of a blank, which is the same stack with a layer of HfO₂, less this stack's.", "check_against_measurements": "This method missed its check: for six elements, differences between mean shifts were 0.32 V off, where 0.25 was allowed and predicting no change gives 0.44. That supports a large change's direction, and not its size. The other quantities are unchecked. Measured with Ti alone, in other stacks: about +0.25 V for 1 nm of its oxide (Maeng et al., Applied Physics Letters 96, 082905, 2010).", "limits": "There is no silicon channel, gate metal or fixed charge, and the layer was put at the interface by hand. The potentials have no explicit long-range electrostatics. PET-MAD's energies favour large dipoles more than r²SCAN's do, so it probably exaggerates differences between layers. The slab's free faces can set its gap. The melt's height is fixed by an assumed volume for each oxide, which the added thickness mostly repeats.", "note": "This is one small glass. Its step scatters from glass to glass by 0.6 to 1.2 V, depending on the layer, so only the mean of many is a prediction. A state's shares are as the DFT code divides it among the atoms, and another division would give other shares.", "zero_of_the_shifts": "The blank only adds HfO₂ to HfO₂, which should shift nothing, yet its vacuum step lies 0.26 ± 0.05 V from that of the stack with no layer, for an unknown cause. So the zero of these shifts is unsure by about that much, and those from the blank were mostly more negative than the measured ones. This layer's mean shift is negative from the blank and positive from the stack with no layer, so the calculation doesn't show which way it moves a threshold.", "threshold_shift_of_all_cells_V": {"mean": -0.029, "standard_error": 0.062, "cells": 127, "mean_from_the_stack_with_no_layer": 0.234}, "r2SCAN": {"vacuum_step_hafnia_less_silica_eV": -1.565, "slab_gap_eV": 2.914, "highest_filled_state_shares": {"O": 0.95, "Si": 0.0, "Hf": 0.05, "Ti": 0.0}, "lowest_empty_state_shares": {"O": 0.2, "Si": 0.0, "Hf": 0.02, "Ti": 0.78}, "threshold_shift_V": -0.265, "largest_force_left_eV_per_angstrom": 0.081, "dopants": {"Ti": {"effective_coordination_number": 4.33, "oxygen_bond_angstrom": 1.879, "share_of_its_oxygens_on_Si": 0.29, "share_of_its_oxygens_on_Hf": 0.65}}, "Si_O_Si_bridges": 43, "oxygens_on_one_Si": 10, "O_O_bonds": 0}, "structure_from_the_learned_potentials": {"cell_angstrom": [10.5, 10.5, 29.0], "elements": "O O Si O O Si O O O O Si Si O Si O O Si Si Si O Si O O O Si Si O O O O Si Si O O O O Si O O O O O Si O Si Si O Si O O O O Si O O O O O O O O Si O Si Si Si O O Si O O O O O Hf O O O O O O Hf Hf Hf Hf O Hf Hf O O O O O O O Hf O Hf O O O O O O Hf O Hf Hf O O Hf O Hf O O O O O Hf Hf Hf O O Hf O O O Hf O O O Hf Hf O O Hf O O O O Hf Hf O O O O O O O Ti O Ti Ti O O O O Ti O Ti O Ti Ti O O Ti O O", "tags": "100111001101111001110010100101000110100000010100001100010110011111110101211221212111122111112222212112211222112221221111111122221112212212112222111111111111111111111111", "positions_angstrom": [[10.187, 5.568, 11.261], [4.109, 6.675, 7.498], [1.584, 4.051, 8.021], [0.703, 0.696, 12.411], [6.608, 9.059, 12.474], [1.084, 4.722, 11.051], [2.352, 7.379, 5.745], [8.678, 5.124, 7.638], [2.664, 1.206, 10.364], [7.396, 5.176, 11.17], [1.629, 8.667, 6.465], [7.883, 8.945, 11.511], [1.768, 7.761, 13.76], [1.847, 8.831, 9.663], [9.478, 1.225, 10.526], [1.655, 8.47, 8.091], [7.398, 9.168, 8.554], [2.579, 8.153, 12.392], [9.572, 2.749, 10.994], [4.089, 2.102, 12.356], [3.836, 0.393, 6.323], [2.869, 3.189, 7.553], [5.834, 5.386, 16.291], [0.127, 3.354, 7.857], [3.798, 5.57, 12.408], [7.943, 5.652, 6.274], [7.91, 9.407, 5.454], [0.597, 9.787, 10.079], [6.96, 10.434, 7.634], [1.853, 7.799, 10.952], [5.672, 6.67, 7.918], [6.789, 10.482, 6.013], [5.194, 10.15, 5.773], [3.379, 9.382, 9.674], [4.362, 4.859, 13.748], [5.534, 3.272, 6.679], [10.276, 0.028, 11.266], [0.074, 8.82, 5.977], [6.182, 8.06, 8.613], [6.534, 6.389, 6.586], [7.602, 4.289, 5.402], [2.514, 9.981, 6.071], [3.943, 3.288, 6.324], [5.21, 0.737, 10.41], [9.007, 8.393, 6.18], [7.769, 2.597, 13.519], [3.984, 0.674, 7.928], [2.973, 6.073, 6.492], [8.116, 2.613, 7.305], [3.692, 1.853, 5.569], [0.608, 3.184, 11.312], [1.697, 4.624, 9.559], [9.042, 3.619, 8.152], [3.614, 4.779, 5.669], [7.008, 1.477, 5.369], [4.71, 5.26, 11.138], [8.846, 6.849, 5.627], [2.246, 5.144, 12.099], [8.389, 7.455, 11.198], [8.65, 8.45, 7.778], [5.913, 5.393, 8.886], [3.858, 0.423, 9.538], [8.882, 3.532, 9.75], [8.678, 5.985, 11.765], [5.468, 1.954, 11.503], [6.038, 4.771, 10.397], [9.201, 9.675, 12.115], [5.939, 3.153, 10.499], [7.038, 2.917, 6.139], [7.665, 9.63, 10.051], [1.665, 5.462, 7.243], [3.022, 9.74, 12.438], [0.474, 6.037, 23.625], [4.035, 2.429, 19.856], [8.048, 4.282, 19.533], [8.114, 7.778, 21.616], [5.394, 0.782, 21.811], [4.267, 7.916, 15.071], [8.158, 2.526, 23.571], [2.313, 9.433, 16.053], [0.468, 2.537, 23.63], [3.162, 0.834, 15.671], [0.573, 9.321, 17.143], [8.118, 7.939, 19.52], [10.332, 6.085, 17.843], [0.467, 9.539, 23.631], [6.866, 4.277, 23.198], [5.286, 9.39, 18.476], [7.071, 8.288, 17.746], [6.67, 9.44, 19.932], [4.578, 0.143, 14.628], [4.164, 5.797, 19.91], [8.114, 4.275, 21.613], [8.158, 9.523, 23.576], [5.393, 4.282, 21.808], [1.616, 7.788, 23.202], [0.144, 0.785, 21.814], [10.42, 2.499, 17.904], [2.864, 7.794, 21.615], [1.22, 10.151, 18.815], [6.75, 2.816, 19.174], [8.114, 0.774, 21.618], [5.393, 7.786, 21.81], [1.626, 2.474, 18.932], [2.895, 4.254, 19.475], [0.141, 7.787, 21.815], [4.278, 2.533, 22.097], [6.864, 7.778, 23.201], [3.918, 0.631, 17.747], [9.316, 6.1, 19.849], [1.614, 0.787, 23.205], [8.163, 6.022, 23.571], [9.529, 2.532, 22.1], [2.954, 5.702, 15.869], [5.717, 2.531, 23.625], [2.91, 9.539, 23.576], [9.16, 9.666, 19.971], [9.29, 2.465, 19.912], [5.22, 2.333, 17.826], [5.675, 9.016, 14.232], [7.898, 0.743, 19.542], [4.011, 2.699, 16.071], [4.548, 7.602, 17.938], [2.691, 0.722, 19.523], [2.865, 4.285, 21.612], [2.915, 6.037, 23.566], [2.912, 2.54, 23.574], [9.531, 6.031, 22.099], [7.271, 3.897, 14.332], [9.572, 7.976, 18.059], [9.318, 4.226, 17.958], [9.527, 9.534, 22.102], [6.863, 0.777, 23.202], [4.011, 9.723, 19.96], [5.721, 6.031, 23.622], [4.282, 6.034, 22.094], [6.84, 5.94, 19.135], [0.143, 4.282, 21.814], [6.915, 9.831, 15.63], [0.113, 3.234, 15.899], [1.619, 4.285, 23.2], [4.277, 9.535, 22.101], [5.716, 9.53, 23.629], [2.864, 0.791, 21.619], [1.091, 7.347, 16.773], [0.76, 0.95, 16.454], [8.927, 1.1, 17.727], [4.313, 4.261, 17.969], [6.633, 2.277, 16.319], [7.618, 5.661, 14.912], [8.873, 3.051, 12.421], [4.297, 4.599, 15.576], [8.139, 8.197, 16.263], [1.368, 5.182, 18.665], [8.648, 1.611, 14.599], [7.016, 7.458, 14.88], [6.468, 0.535, 18.018], [2.564, 7.541, 15.426], [6.637, 1.769, 12.667], [2.567, 1.016, 12.2], [3.906, 7.208, 12.49], [7.681, 0.898, 16.247], [5.197, 5.984, 18.274], [1.993, 1.696, 14.237], [8.597, 5.938, 13.387], [0.248, 1.809, 14.908], [9.394, 9.489, 15.977], [8.806, 6.274, 16.214]]}, "structure_after_r2SCAN": {"cell_angstrom": [10.5, 10.5, 29.0], "elements": "O O Si O O Si O O O O Si Si O Si O O Si Si Si O Si O O O Si Si O O O O Si Si O O O O Si O O O O O Si O Si Si O Si O O O O Si O O O O O O O O Si O Si Si Si O O Si O O O O O Hf O O O O O O Hf Hf Hf Hf O Hf Hf O O O O O O O Hf O Hf O O O O O O Hf O Hf Hf O O Hf O Hf O O O O O Hf Hf Hf O O Hf O O O Hf O O O Hf Hf O O Hf O O O O Hf Hf O O O O O O O Ti O Ti Ti O O O O Ti O Ti O Ti Ti O O Ti O O", "tags": "100111001101111001110010100101000110100000010100001100010110011111110101211221212111122111112222212112211222112221221111111122221112212212112222111111111111111111111111", "positions_angstrom": [[10.188, 5.518, 11.157], [4.109, 6.675, 7.498], [1.584, 4.051, 8.021], [0.593, 0.721, 12.47], [6.54, 8.949, 12.302], [1.096, 4.693, 11.019], [2.352, 7.379, 5.745], [8.678, 5.124, 7.638], [2.63, 1.202, 10.293], [7.377, 5.131, 11.134], [1.629, 8.667, 6.465], [7.877, 8.883, 11.44], [1.684, 7.672, 13.634], [1.84, 8.798, 9.657], [9.496, 1.181, 10.489], [1.655, 8.47, 8.091], [7.398, 9.168, 8.554], [2.518, 8.112, 12.31], [9.602, 2.706, 10.945], [4.075, 2.065, 12.264], [3.836, 0.393, 6.323], [2.869, 3.189, 7.553], [5.792, 5.326, 16.102], [0.127, 3.354, 7.857], [3.788, 5.579, 12.329], [7.943, 5.652, 6.274], [7.91, 9.407, 5.454], [0.614, 9.739, 10.172], [6.96, 10.434, 7.634], [1.855, 7.688, 10.865], [5.672, 6.67, 7.918], [6.789, 10.482, 6.013], [5.194, 10.15, 5.773], [3.364, 9.357, 9.672], [4.41, 4.85, 13.621], [5.534, 3.272, 6.679], [10.228, -0.011, 11.3], [0.074, 8.82, 5.977], [6.182, 8.06, 8.613], [6.534, 6.389, 6.586], [7.602, 4.289, 5.402], [2.514, 9.981, 6.071], [3.943, 3.288, 6.324], [5.198, 0.68, 10.355], [9.007, 8.393, 6.18], [7.738, 2.543, 13.377], [3.984, 0.674, 7.928], [2.973, 6.073, 6.492], [8.116, 2.613, 7.305], [3.692, 1.853, 5.569], [0.64, 3.143, 11.277], [1.744, 4.597, 9.552], [9.042, 3.619, 8.152], [3.614, 4.779, 5.669], [7.008, 1.477, 5.369], [4.68, 5.276, 11.057], [8.846, 6.849, 5.627], [2.236, 5.135, 12.081], [8.414, 7.414, 11.08], [8.65, 8.45, 7.778], [5.913, 5.393, 8.886], [3.834, 0.392, 9.511], [8.877, 3.501, 9.74], [8.686, 5.944, 11.662], [5.449, 1.915, 11.404], [6.015, 4.745, 10.361], [9.151, 9.622, 12.128], [5.884, 3.132, 10.419], [7.038, 2.917, 6.139], [7.711, 9.653, 10.026], [1.665, 5.462, 7.243], [2.874, 9.716, 12.356], [0.391, 5.975, 23.286], [3.968, 2.361, 19.534], [8.0, 4.203, 19.197], [8.031, 7.716, 21.277], [5.311, 0.721, 21.472], [4.211, 7.848, 14.988], [8.076, 2.464, 23.231], [2.227, 9.371, 15.816], [0.386, 2.475, 23.291], [3.082, 0.758, 15.452], [0.461, 9.281, 16.839], [8.013, 7.872, 19.194], [10.246, 6.022, 17.573], [0.384, 9.478, 23.292], [6.784, 4.216, 22.859], [5.204, 9.323, 18.166], [6.958, 8.207, 17.447], [6.586, 9.37, 19.625], [4.502, 0.059, 14.425], [4.083, 5.719, 19.601], [8.032, 4.214, 21.273], [8.076, 9.461, 23.237], [5.311, 4.221, 21.469], [1.534, 7.726, 22.863], [0.061, 0.723, 21.475], [10.376, 2.435, 17.522], [2.781, 7.732, 21.276], [1.103, 10.158, 18.488], [6.698, 2.758, 18.859], [8.031, 0.713, 21.279], [5.311, 7.724, 21.471], [1.6, 2.41, 18.526], [2.817, 4.181, 19.143], [0.059, 7.726, 21.476], [4.196, 2.472, 21.758], [6.782, 7.716, 22.862], [3.866, 0.542, 17.46], [9.264, 6.034, 19.514], [1.532, 0.726, 22.866], [8.081, 5.96, 23.232], [9.447, 2.47, 21.76], [2.865, 5.603, 15.685], [5.635, 2.469, 23.286], [2.827, 9.477, 23.236], [9.087, 9.596, 19.638], [9.243, 2.408, 19.578], [5.162, 2.257, 17.552], [5.562, 8.906, 14.026], [7.857, 0.667, 19.215], [3.953, 2.62, 15.839], [4.45, 7.531, 17.688], [2.612, 0.659, 19.199], [2.782, 4.224, 21.273], [2.832, 5.976, 23.227], [2.829, 2.479, 23.234], [9.449, 5.97, 21.76], [7.188, 3.845, 14.135], [9.449, 7.94, 17.727], [9.254, 4.145, 17.614], [9.445, 9.473, 21.763], [6.78, 0.716, 22.863], [3.924, 9.653, 19.638], [5.638, 5.97, 23.283], [4.199, 5.973, 21.754], [6.786, 5.883, 18.873], [0.061, 4.221, 21.475], [6.829, 9.732, 15.368], [0.057, 3.186, 15.534], [1.536, 4.223, 22.861], [4.194, 9.473, 21.761], [5.634, 9.469, 23.289], [2.782, 0.73, 21.279], [1.028, 7.304, 16.578], [0.688, 0.888, 16.074], [8.888, 1.022, 17.401], [4.254, 4.204, 17.669], [6.546, 2.198, 16.021], [7.545, 5.59, 14.711], [8.908, 3.016, 12.365], [4.238, 4.52, 15.423], [8.073, 8.127, 15.986], [1.281, 5.082, 18.351], [8.587, 1.525, 14.409], [6.924, 7.36, 14.627], [6.411, 0.468, 17.729], [2.503, 7.45, 15.285], [6.641, 1.701, 12.516], [2.53, 1.032, 12.126], [3.894, 7.229, 12.431], [7.593, 0.813, 15.97], [5.147, 5.93, 17.997], [2.049, 1.768, 14.009], [8.642, 5.886, 13.275], [0.238, 1.773, 14.52], [9.324, 9.388, 15.621], [8.728, 6.209, 15.991]]}, "run_times": ["melt and quench of 2 cells with the learned potential PET-MAD, 64 runs (168 atoms): 2,288 to 5,323 s each on 4 vCPUs (AMD EPYC, Intel Xeon).", "r²SCAN relaxation, 128 runs (168 atoms): 71 to 881 s each on 16 vCPUs (AMD EPYC, Intel Xeon).", "HSE06 single point, 4 runs (168 atoms): 429 to 846 s each on 16 vCPUs (AMD EPYC, Intel Xeon)."]}